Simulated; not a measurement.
{"formula": "TlLaBr4", "space_group": "C2/c", "property": "relaxed structure and formation energy", "method": {"name": "r²SCAN+rVV10", "program": "our DFT code"}, "notes": ["A learned potential took the relaxation's first steps, and DFT finished it. No distortion of lower symmetry was looked for, except any that an order of spins or orbitals brings, so the crystal may be unstable against one.", "The values with spin–orbit coupling rest on a further run, with no atom moved. All the others leave it out. In our tests on six compounds, our DFT code and VASP differed by 0.01 eV per atom on average in the coupling's effect on the formation energy.", "The hull is built from a list of measured and predicted phases of these elements, in the same method. Most of those were relaxed by a learned potential and then loosely by DFT, which in a few left the potential's cell as it was.", "Without spin–orbit coupling, which lowers free atoms of Tl, Pb, Bi and Po, the cohesive energy is too high.", "A label such as Br1 counts that element's sites, in the structure's order.", "Our list of phases has no other structure of this formula, so none was compared.", "Without spin–orbit coupling, the gap in r²SCAN+rVV10 of a halide of Tl or Pb is typically about 10% too narrow."], "values": {"formation_energy_eV_per_atom": -1.747, "energy_above_hull_meV_per_atom": 123, "cohesive_energy_eV_per_atom": 3.83, "band_gap_eV": 3.81, "gap_is_direct": false, "least_direct_gap_eV": 3.84, "density_g_per_cm3": 4.59, "volume_Å3_per_atom": 39.94, "magnetic_order": "none", "formation_energy_with_spin_orbit_eV_per_atom": -1.716, "band_gap_with_spin_orbit_eV": 3.75, "least_direct_gap_with_spin_orbit_eV": 3.78, "dimensions_of_bonding": 3, "is_polar": false, "nearest_neighbours_Å": {"La–Br": 2.87, "Tl–Br": 3.22}, "neighbours": {"Tl": "6 Br (2 at 3.22, 2 at 3.36 and 2 at 3.40 Å) [TlBr₆ octahedron, angles 76 to 103°]", "La": "6 Br (2 at 2.87, 2 at 2.95 and 2 at 3.03 Å) [LaBr₆ octahedron, angles 80 to 102°]", "Br1": "2 La at 2.95 and 3.03 Å (96° apart) and 1 Tl at 3.40 Å", "Br2": "1 La at 2.87 Å and 2 Tl at 3.22 and 3.36 Å"}, "lowest_mixture_of_other_formulas": [{"formula": "Tl2LaBr5", "space_group": "Pnma", "share_of_atoms": 0.667, "formation_energy_eV_per_atom": -1.655, "structure_is_from": "Alexandria"}, {"formula": "LaBr3", "space_group": "P6_3/m", "share_of_atoms": 0.333, "formation_energy_eV_per_atom": -2.301, "structure_is_from": "the Materials Project"}], "energy_above_that_mixture_meV_per_atom": 123}, "structure": {"cell": {"a": 7.986, "b": 18.989, "c": 6.878, "beta": 113.22}, "sites": [["Tl", "4e", 0, 0.1891, 0.25], ["La", "4e", 0, 0.4259, 0.25], ["Br", "8f", 0.2248, 0.4524, 0.7], ["Br", "8f", 0.2483, 0.32, 0.2276]], "relaxed_in": "r²SCAN+rVV10", "before_relaxation": {"source": "a calculated one from the Alexandria database", "space_group": "C2/c", "cell": {"a": 8.734, "b": 18.778, "c": 7.608, "beta": 116.15}, "sites": [["Tl", "4e", 0, 0.1885, 0.25], ["La", "4e", 0, 0.4317, 0.25], ["Br", "8f", 0.2049, 0.4514, 0.6795], ["Br", "8f", 0.2383, 0.3232, 0.2617]]}}, "notes_on_the_results": {"notes": ["Through its 6 Br, Tl shares edges with 2 Tl and 3 La, and corners with 2 La. Through its 6 Br, La shares edges with 3 Tl and 2 La, and corners with 2 Tl.", "The formation energy is relative to hcp Tl, double hcp La and solid Br₂.", "No moments survive from a start with parallel spins.", "The band gap is indirect, from a point near k = (0.51, 1, −0.25) to a point near k = (0.08, 0.08, 0.39). The least direct gap lies at a point near k = (0.37, 0, 0.35). Here k is in the reciprocal axes of the conventional cell."], "on_the_method": {"known_error": "On compounds with a large volume per atom in our tests, it missed measured formation enthalpies by 0.06 eV per atom and volumes by 1.7% on average. Its competing phases and elements may have used any of our builds. Put on one zero, their energies agreed within 0.13 meV per atom in nine of ten, but about one magnetic run in fifty ended in another state."}}, "run_times": {"relaxation_and_ground_state": ["The learned potential PET-MAD, first guess at the structure, which DFT may not use (12 atoms): 18 s on 4 vCPUs (Intel Xeon).", "Our DFT code, r²SCAN+rVV10 single point, 2 runs (12 atoms, 20 k-points): 7 s and 23 s (spin-polarised) on 4 vCPUs (Intel Xeon).", "Our DFT code, r²SCAN+rVV10 relaxation, 3 runs (12 atoms): from 3 s (20 k-points, 2 steps) to 12 s (20 k-points, 9 steps) on 16 vCPUs (Intel Xeon), summing to 22 s.", "Our DFT code, r²SCAN+rVV10 single point with band energies, 3 runs (12 atoms, 20 k-points): from 6 s (bands at 27 k-points) to 9 s (bands at 69 k-points) on 16 vCPUs (Intel Xeon), summing to 22 s.", "Our DFT code, r²SCAN+rVV10+SOC single point with band energies (12 atoms, 20 k-points, bands at 15 k-points): 20 s on 16 vCPUs (Intel Xeon).", "Together these used 20 vCPU-minutes."]}}